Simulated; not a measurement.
{"formula": "TlMnCrO6", "space_group": "C2", "property": "relaxed structure and formation energy", "method": {"name": "r²SCAN+U (U = 1.7 eV on Mn and 1 eV on Cr)", "program": "our DFT code", "known_error": "On oxides and halides with a U in our tests, it missed measured formation enthalpies by 0.03 eV per atom and volumes by 1% on average. Its competing phases and elements may have used any of our builds. Put on one zero, their energies agreed within 0.13 meV per atom in nine of ten, but about one magnetic run in fifty ended in another state."}, "notes": ["A learned potential took the relaxation's first steps, and DFT finished it. No distortion of lower symmetry was looked for, except any that an order of spins or orbitals brings, so the crystal may be unstable against one.", "The values with spin–orbit coupling rest on a further run, with no atom moved and the spins started along c. All the others leave it out. In our tests on six compounds, our DFT code and VASP differed by 0.01 eV per atom on average in the coupling's effect on the formation energy.", "The hull is built from a list of measured and predicted phases of these elements, in the same method. Most of those were relaxed by a learned potential and then loosely by DFT, which in a few left the potential's cell as it was.", "The energies of the metals with a U, and of O₂, F₂ and Cl₂, each have a shift that is fitted to measured formation enthalpies.", "A label such as O1 counts that element's sites, in the structure's order.", "The formation energy is relative to hcp Tl, Mn's fitted energy, Cr's fitted energy and O₂'s fitted energy.", "Our list of phases has no other structure of this formula, so none was compared.", "In our tests on oxides, the gap in r²SCAN with a U missed measured ones by 0.5 eV on average, and was about as often too wide as too narrow.", "r²SCAN+U can choose the wrong magnetic order, or give one to a crystal that really has none."], "caution": "Some of these results are doubtful; see the notes after them.", "structure": {"cell": {"a": 4.923, "b": 8.605, "c": 4.692, "beta": 91.11}, "sites": [["Tl", "2a", 0, 0, 0], ["Mn", "2b", 0, 0.6631, 0.5], ["Cr", "2b", 0, 0.3354, 0.5], ["O", "4c", 0.1257, 0.4951, 0.2817], ["O", "4c", 0.1831, 0.1827, 0.2776], ["O", "4c", 0.1903, 0.8114, 0.2836]], "relaxed_in": "r²SCAN+U (U = 1.7 eV on Mn and 1 eV on Cr)", "before_relaxation": {"source": "a calculated one from the Alexandria database", "space_group": "C2", "cell": {"a": 5.024, "b": 8.757, "c": 4.756, "beta": 90.99}, "sites": [["Tl", "2a", 0, 0, 0], ["Mn", "2b", 0, 0.6637, 0.5], ["Cr", "2b", 0, 0.3345, 0.5], ["O", "4c", 0.1267, 0.4952, 0.2812], ["O", "4c", 0.1833, 0.183, 0.2768], ["O", "4c", 0.1902, 0.8118, 0.2821]]}}, "values": {"formation_energy_eV_per_atom": -1.497, "energy_above_hull_meV_per_atom": 75, "band_gap_eV": 0.09, "gap_is_direct": false, "least_direct_gap_eV": 0.21, "density_g_per_cm3": 6.81, "volume_Å3_per_atom": 11.04, "magnetic_order": "ferromagnetic", "kind_of_order_is_decided_in_this_method": true, "net_moment_μB_per_formula_unit": 4.0, "formation_energy_with_spin_orbit_eV_per_atom": -1.485, "band_gap_with_spin_orbit_eV": 0.08, "dimensions_of_bonding": 3, "is_polar": true, "nearest_neighbours_Å": {"Cr–O": 1.83, "Mn–O": 1.87, "Tl–O": 2.22}, "neighbours": {"Tl": "6 O (2 at 2.22 and 4 at 2.29 Å) [TlO₆ octahedron]", "Mn": "6 O (2 at 1.87, 2 at 1.88 and 2 at 1.89 Å) [MnO₆ octahedron, angles 80 to 95°]", "Cr": "6 O (4 at 1.83 and 2 at 1.91 Å) [CrO₆ octahedron, angles 80 to 96°]", "O1": "1 Cr at 1.83 Å, 1 Mn at 1.88 Å (Cr–O–Mn 99°) and 1 Tl at 2.29 Å", "O2": "1 Mn at 1.87 Å, 1 Cr at 1.91 Å (Mn–O–Cr 99°) and 1 Tl at 2.22 Å", "O3": "1 Cr at 1.83 Å, 1 Mn at 1.89 Å (Cr–O–Mn 101°) and 1 Tl at 2.29 Å"}, "shortest_distances_of_other_pairs_Å": {"Mn–Cr": 2.82, "Tl–Mn": 3.65, "Tl–Cr": 3.65}, "lowest_mixture_of_other_formulas": [{"formula": "TlCr3O8", "space_group": "C2/m", "share_of_atoms": 0.444, "formation_energy_eV_per_atom": -1.77, "structure_is_from": "the Materials Project"}, {"formula": "Tl2Mn2O7", "space_group": "Fd-3m", "share_of_atoms": 0.407, "formation_energy_eV_per_atom": -1.427, "structure_is_from": "the Materials Project"}, {"formula": "MnO2", "space_group": "P4_2/mnm", "share_of_atoms": 0.111, "formation_energy_eV_per_atom": -1.836, "structure_is_from": "the Materials Project"}, {"formula": "O2", "share_of_atoms": 0.037}], "energy_above_that_mixture_meV_per_atom": 75}, "notes_on_the_results": {"notes": ["Through its 6 O, Tl shares corners with 6 Mn and 6 Cr. Through its 6 O, Mn shares edges with 3 Cr, and corners with 6 Tl. Through its 6 O, Cr shares edges with 3 Mn, and corners with 6 Tl.", "Occupations of the d shells' natural orbitals, out of 1 for each spin, with U = 1 eV on Cr and 1.7 eV on Mn: Mn, majority 0.99, 0.98 × 2, 0.51, 0.49 and minority 0.33, 0.31, 0.13 × 2, 0.12; Cr, majority 0.91, 0.58, 0.46, 0.44, 0.42 and minority 0.38, 0.37, 0.23 × 2, 0.18.", "The electrons with a U may settle in several states, and this is the lowest that a search found in this cell.", "The band gap is indirect, from a point near k = (0.42, 0, 0.3) to a point near k = (0.43, 0, 0.04). Both edges of the gap belong to the majority spin. The least direct gap within one spin lies at a point near k = (0.38, 0, 0.15). Here k is in the reciprocal axes of the conventional cell.", "Spin–orbit coupling changes the gap by at most a third, and on average narrows the direct gaps by under a third of the least one, so the bands are taken not to be inverted by it."]}, "run_times": {"relaxation_and_ground_state": ["The learned potential PET-OMat, first guess at the structure, which DFT may not use (9 atoms): 8 s on 4 vCPUs (Intel Xeon).", "Our DFT code, r²SCAN+U single point, 28 runs: from 15 s (9 atoms, 60 k-points, spin-polarised, light settings) to 47 s (9 atoms, 90 k-points, spin-polarised) on 4 vCPUs (Intel Xeon), summing to 14 min.", "Our DFT code, r²SCAN+U single point, 10 runs (spin-polarised): from 9 s (18 atoms, 96 k-points, light settings) to 36 s (18 atoms, 256 k-points) on 16 vCPUs, summing to 3.0 min.", "Our DFT code, r²SCAN+U search for the lowest filling of the orbitals, 2 runs (9 atoms, 3×3×3 k-mesh, spin-polarised, light settings): 21 to 33 s each on 4 vCPUs (Intel Xeon).", "Our DFT code, r²SCAN+U relaxation, 6 runs (spin-polarised): from 28 s (9 atoms, 448 k-points, 2 steps) to 2.8 min (36 atoms, 128 k-points, 6 steps) on 16 vCPUs (Intel Xeon), summing to 6.6 min.", "Our DFT code, r²SCAN+U single point with band energies, 3 runs (9 atoms, 8×8×8 k-mesh, spin-polarised): from 24 s (bands at 332 k-points) to 28 s (bands at 40 k-points) on 16 vCPUs (Intel Xeon), summing to 80 s.", "Our DFT code, r²SCAN+U single point with band energies (9 atoms, 120 k-points, bands at 22 k-points, spin-polarised): 31 s on 4 vCPUs (Intel Xeon).", "Our DFT code, r²SCAN+U+SOC single point with band energies, 2 runs (9 atoms, 120 k-points): 33 s (bands at 22 k-points) and 44 s (with a search for the band edges over many further k-points) on 16 vCPUs (Intel Xeon).", "Together these used 4.3 vCPU-hours."]}}